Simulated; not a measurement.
{"material": "amorphous As₃₁Se₅₈Te₁₁", "family": "selector and phase-change alloys", "design": {"base": "Se", "second": "As", "second_percent": 31, "third": "Te", "third_percent": 11, "fourth": null, "fourth_percent": 0}, "nominal_atomic_percent": {"As": 31.0, "Se": 58.0, "Te": 11.0}, "method": "One cell of this glass, which learned potentials quenched from the melt and DFT then relaxed. One cell's values scatter about the glass's. The melts were cooled under a load, which was chosen to bring six trial glasses near their measured densities. So fast a quench leaves more disorder than a real glass has, and the composition may really crystallise or unmix. VASP then calculated the cells in r²SCAN+rVV10 at one k-point, without spin. A learned potential proposes how the ions follow a strain or a field, and directions in which it slides are pinned. That can leave one cell's modulus a fifth too high. The moduli are Voigt's averages, an upper bound. Neighbours are counted within 0.4 Å of the sum of their covalent radii but not across four-membered rings, and their means are over the atoms. The mean bond length averages each kind of bond's median. The formation energy is from the elements' crystals and molecules, with no correction. The electrons' responses are plain r²SCAN's. The spectrum is of independent electrons on a finer mesh, with the empty bands raised by HSE06's shift. Tauc's line is fitted where α is 100,000 to 400,000 per cm. The index is at 1550 nm, from that spectrum alone. The index leaves out the defects' absorption, below the Tauc gap or under 0.25 eV in r²SCAN. A nearly gapless cell's index can be a fifth from the others'.", "check_against_measurements": {"summary": "Against measurements on chalcogenide films and glasses, this method's mean error, and its root-mean-square error in a change, were: density 3% low and 4% (32 cases, and 1 with no value); Young's modulus 14% low and 20% (32 cases); index 7% high and 11% (18 cases); dielectric constant κ 4% high and 24% (8 cases, and 2 with no value); Tauc gap 22% low and 29% (27 cases). Over amorphous materials of all sorts, they were 1% high and 2% for 50 bond lengths, and 1% high and 13% for 53 coordination numbers. Between like materials the Tauc gap did no better than predicting no change. There were too few cases to judge dielectric constant κ. No formation energy or thermal conductivity was compared.", "properties": {"density": {"bar": "met", "least_change_taken_as_resolved": "10%"}, "Young's modulus": {"bar": "missed, with an error in a change of 20%, against a bar of 13% and 44% for predicting no change", "least_change_taken_as_resolved": "22%"}, "refractive index": {"bar": "missed, with an error in a change of 11%, against a bar of 3.5% and 22% for predicting no change", "least_change_taken_as_resolved": "13%"}, "mean bond length": {"bar": "missed, with an error in a change of 2.7% among films, against a bar of 2% and 22% for predicting no change", "least_change_taken_as_resolved": "4%"}, "mean coordination number": {"bar": "missed, with an error in a change of 13% (15% among films), against a bar of 10% and 69% for predicting no change", "least_change_taken_as_resolved": "17%"}}, "failed": {"Tauc gap, between like materials": "an error in a change of 29%, against a bar of 9% and 24% for predicting no change"}}, "atoms_in_the_cell": {"As": 30, "Se": 57, "Te": 11}, "density_g_per_cm3": 4.477, "youngs_modulus_gpa": 12.146, "mean_coordination": 2.327, "mean_bond_length_angstrom": 2.455, "formation_energy_ev_per_atom": 0.01, "static_dielectric_constant": 13.308, "refractive_index": 2.991, "tauc_gap_ev": 1.208, "bulk_modulus_gpa": 10.666, "shear_modulus_gpa": 4.635, "electronic_dielectric_constant": 8.397, "hse06_gap_between_levels_at_gamma_ev": 1.315, "failures": [], "structure_from_the_learned_potential": {"cubic_cell_side_angstrom": 14.333, "positions_angstrom": {"As": [[10.056, 1.102, 2.891], [5.255, 0.435, 1.291], [14.156, 2.614, 7.732], [14.093, 6.133, 11.266], [13.532, 3.145, 1.897], [13.648, 7.103, 4.16], [6.482, 10.93, 3.949], [3.422, 9.857, 5.867], [6.152, 7.623, 8.7], [13.966, 9.743, 6.335], [11.89, 2.695, 11.033], [2.97, 3.153, 8.677], [7.078, 7.131, 0.076], [10.986, 10.413, 12.061], [7.01, 0.106, 6.706], [8.904, 5.894, 9.358], [9.761, 10.417, 5.222], [11.692, 4.66, 2.613], [3.41, 12.893, 7.457], [3.093, 4.885, 12.241], [10.56, 7.123, 12.209], [4.188, 8.329, 1.155], [7.932, 3.34, 4.806], [5.015, 12.878, 4.486], [0.341, 0.415, 11.754], [8.75, 12.72, 12.367], [4.729, 3.59, 3.177], [1.841, 1.872, 3.223], [9.934, 1.652, 8.175], [12.036, 8.109, 9.102]], "Se": [[5.11, 0.147, 8.352], [8.566, 10.374, 12.146], [5.127, 7.917, 10.918], [8.453, 8.27, 8.994], [4.017, 5.704, 4.055], [10.403, 4.128, 0.624], [0.262, 3.514, 4.062], [12.548, 9.236, 4.356], [9.026, 8.677, 3.768], [7.574, 6.294, 2.31], [10.048, 11.824, 3.302], [11.538, 9.966, 0.063], [2.121, 12.535, 9.514], [2.854, 10.463, 10.302], [8.639, 2.749, 9.945], [7.256, 0.789, 0.005], [1.37, 8.227, 3.59], [6.383, 9.338, 0.638], [9.73, 2.148, 11.939], [4.751, 6.25, 0.07], [3.206, 9.57, 13.657], [0.31, 11.962, 5.7], [8.188, 5.521, 5.84], [1.191, 6.06, 13.225], [1.735, 3.482, 10.773], [11.739, 0.739, 9.477], [4.534, 12.51, 0.838], [10.025, 13.8, 4.621], [13.504, 6.686, 7.809], [8.604, 5.862, 11.788], [1.776, 1.109, 8.318], [12.282, 10.254, 8.009], [14.115, 12.382, 12.154], [6.606, 5.267, 9.01], [1.5, 4.253, 7.095], [2.989, 3.215, 1.509], [1.896, 0.733, 13.556], [3.273, 12.618, 2.858], [13.073, 6.555, 1.864], [8.478, 13.151, 0.388], [3.697, 2.049, 4.749], [3.128, 7.812, 7.081], [5.146, 8.99, 4.431], [13.531, 8.512, 11.026], [12.231, 5.398, 12.658], [6.569, 14.287, 3.272], [8.898, 13.799, 8.099], [11.174, 12.817, 12.184], [10.253, 2.656, 4.753], [7.121, 2.51, 6.999], [7.6, 11.165, 6.057], [13.547, 1.243, 5.799], [12.928, 1.616, 12.922], [3.523, 6.282, 10.345], [4.806, 10.956, 7.527], [0.201, 11.883, 0.113], [4.9, 12.819, 12.156]], "Te": [[7.977, 3.935, 1.478], [12.591, 0.734, 2.265], [13.281, 13.5, 7.337], [0.713, 9.42, 14.135], [2.106, 6.109, 2.386], [4.02, 0.921, 12.213], [10.099, 7.865, 0.374], [6.741, 13.493, 10.499], [10.317, 6.865, 5.23], [1.547, 8.796, 8.867], [11.951, 4.761, 7.118]]}}, "structure_relaxed_by_dft": {"cubic_cell_side_angstrom": 14.46, "positions_angstrom": {"As": [[10.149, 1.208, 3.048], [5.15, 0.341, 1.327], [14.295, 2.619, 7.7], [14.304, 6.19, 11.421], [13.634, 3.167, 1.874], [13.869, 7.155, 4.273], [6.554, 10.965, 3.935], [3.533, 9.995, 5.879], [6.303, 7.524, 8.841], [13.984, 9.735, 6.542], [11.863, 2.678, 11.091], [2.977, 3.271, 8.711], [7.099, 7.185, 0.078], [11.097, 10.604, 12.291], [6.991, 0.108, 6.733], [9.051, 5.752, 9.615], [9.878, 10.554, 5.114], [11.804, 4.691, 2.638], [3.423, 12.997, 7.553], [3.244, 5.03, 12.288], [10.77, 7.145, 12.314], [4.189, 8.471, 1.182], [8.074, 3.329, 4.943], [5.012, 12.882, 4.418], [0.317, 0.355, 11.746], [8.796, 12.992, 12.533], [4.739, 3.662, 3.177], [1.862, 1.907, 3.157], [9.813, 1.759, 8.358], [12.108, 8.087, 9.238]], "Se": [[5.129, 0.123, 8.444], [8.683, 10.61, 12.53], [5.292, 8.004, 11.027], [8.617, 8.114, 9.094], [4.018, 5.783, 4.071], [10.535, 4.268, 0.609], [0.264, 3.511, 4.024], [12.631, 9.213, 4.525], [9.124, 8.787, 3.696], [7.676, 6.412, 2.332], [10.133, 11.975, 3.183], [11.76, 10.016, 0.115], [2.128, 12.63, 9.607], [2.925, 10.561, 10.373], [8.53, 2.63, 10.279], [7.095, 0.958, 0.011], [1.345, 8.357, 3.522], [6.422, 9.403, 0.602], [9.801, 2.004, 12.144], [4.766, 6.346, 0.175], [3.275, 9.617, 13.702], [0.377, 11.927, 5.95], [8.277, 5.531, 6.01], [1.341, 6.169, 13.341], [1.861, 3.582, 10.88], [11.725, 0.795, 9.5], [4.621, 12.528, 0.714], [10.045, 13.885, 4.613], [13.603, 6.613, 8.033], [8.824, 5.819, 12.048], [1.753, 1.209, 8.477], [12.266, 10.273, 8.143], [14.178, 12.468, 12.178], [6.726, 5.184, 9.332], [1.491, 4.324, 7.117], [3.026, 3.307, 1.488], [1.911, 0.651, 13.539], [3.339, 12.504, 2.696], [13.098, 6.648, 2.01], [8.494, 13.583, 0.403], [3.693, 2.083, 4.707], [3.1, 7.995, 7.125], [5.292, 9.012, 4.569], [13.641, 8.559, 11.115], [12.481, 5.481, 12.859], [6.545, 14.332, 3.248], [8.91, 13.97, 8.107], [11.207, 13.022, 12.328], [10.379, 2.571, 5.079], [7.049, 2.519, 7.069], [7.742, 11.312, 6.002], [13.76, 1.185, 5.768], [13.134, 1.693, 12.908], [3.594, 6.493, 10.416], [4.878, 11.119, 7.574], [0.226, 11.974, 14.455], [4.939, 12.969, 12.13]], "Te": [[8.161, 4.052, 1.573], [12.615, 0.784, 2.189], [13.484, 13.615, 7.386], [0.768, 9.522, 14.129], [2.153, 6.242, 2.357], [3.97, 0.93, 12.141], [10.195, 8.004, 0.283], [6.807, 13.661, 10.552], [10.323, 6.832, 5.2], [1.544, 8.947, 8.955], [12.042, 4.846, 7.004]]}}, "run_times": ["melt and quench on a learned NEP in LAMMPS, and an anneal on PET-MAD-S 1.6, 6 runs (98 to 102 atoms): 890 to 1,255 s each on 4 vCPUs (AMD EPYC).", "r²SCAN+rVV10 relaxation in VASP, 6 runs (98 to 102 atoms): 432 to 1,828 s each on 16 vCPUs (AMD EPYC, Intel Xeon).", "r²SCAN response to a field in VASP, 4 runs (98 to 102 atoms): 1,285 to 3,753 s each on 16 vCPUs (AMD EPYC, Intel Xeon).", "r²SCAN+rVV10 force constants in VASP, 4 runs (98 to 102 atoms): 477 to 758 s each on 16 vCPUs (AMD EPYC, Intel Xeon).", "r²SCAN+rVV10 elastic constants in VASP, 6 runs (98 to 102 atoms): 671 to 1,353 s each on 16 vCPUs (AMD EPYC, Intel Xeon).", "HSE06 levels in VASP, 4 runs (98 to 102 atoms): 173 to 271 s each on 16 vCPUs (AMD EPYC, Intel Xeon).", "r²SCAN optical spectrum in VASP, 4 runs (98 to 102 atoms): 404 to 772 s each on 16 vCPUs (AMD EPYC, Intel Xeon)."]}